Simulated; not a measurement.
{"formula": "Zr2TaGe2", "space_group": "P4/mbm", "property": "optical response and colour of a metal", "method": {"name": "r²SCAN", "program": "dft", "known_error": "In our tests on 21 metals, its reflectance near 633 nm missed the measured one by 4 percentage points in the median, but by 19 to 28 in copper, TiN and AuAl₂, and in an earlier test by 38 in VN."}, "notes": ["The spectrum is that of independent particles, without local fields or spin–orbit coupling. The free electrons' damping isn't calculated, but taken as 0.1 eV. The transitions between bands are smeared by 0.1 eV, and their lifetimes, which would smooth peaks and dips, are left out.", "A reflectance is a flat surface's at normal incidence, and the colour is that of its mirror reflection in daylight. They and ε are means over polarisations. The film is free-standing and has that mean ε, and the sunlight is AM1.5G. The sphere is far smaller than the wavelength, and a value for a range is a mean over photon energy.", "The lowest plasmon is taken as the first energy at which ε₁ rises through zero with an ε₂ under 2, or under 5 if that zero is sharp. The strongest peak of energy loss can lie far higher. Over 8 eV ε₁ often grazes zero, so the plasmon can be many eV wide, and another zero could have counted. Its energy hasn't been tested against measurement."], "values": {"unscreened_plasma_energy_of_free_electrons_eV": 3.49, "least_unscreened_plasma_energy_over_polarisations_eV": 3.26, "polarisation_of_plasmon_and_onset": "none, as they are those of the mean ε", "lowest_plasmon_eV": 18.56, "interband_onset_eV": null, "reflectance_percent": {"450 nm": 44, "550 nm": 46, "633 nm": 47, "650 nm": 48}, "permittivity_at_633_nm": {"ε1": 4.2, "ε2": 16}, "interband_ε2": {"0.5 eV": 47, "0.75 eV": 30, "1 eV": 30, "1.25 eV": 29, "1.5 eV": 23, "2 eV": 16, "3 eV": 14, "5 eV": 10}, "colour_CIELAB": {"L*": 73, "a*": 1, "b*": 2, "C*": 3}, "sunlight_absorbed_by_an_opaque_piece_percent": 48, "daylight_through_a_10_nm_film_percent": 29, "width_of_hyperbolic_range_eV": 0.0, "absorption_of_a_small_sphere_in_water_um2_per_um3": {"400 to 700 nm": 13, "700 to 1350 nm": 5.5}, "mean_interband_ε2_from_800_to_2500_nm": 30}, "structure": {"cell": {"a": 6.967, "c": 3.783}, "sites": [["Zr", "4g", 0.1731, 0.6731, 0], ["Ta", "2b", 0, 0, 0.5], ["Ge", "4h", 0.3696, 0.8696, 0.5]], "relaxed_in": "r²SCAN", "starting_structure": "a calculated one from the Alexandria database"}, "ground_state": {"method": "r²SCAN", "program": "dft", "energy_above_hull_meV_per_atom": 19, "magnetic_order": "none"}, "notes_on_the_results": {"notes": ["The free electrons' plasma energy is 3.49 eV (3.6 across c and 3.3 along c). The mean ε₁ first rises through zero at 0.78 eV, but with an ε₂ of 32 that is too damped to count as a plasmon. The lowest zero that is sharp, or has little loss, is the plasmon at 18.56 eV.", "Up to 8 eV, the mean ε₂ of the transitions between bands has a local peak of 14 at 6.4 eV. It is already over 1 at 0.3 eV, the lowest energy that is looked at, so no onset is given. A clear window, in which it stays under 1 just above the plasmon, is looked for only where the plasmon lies under 5 eV.", "At 633 nm, depending on the polarisation, it reflects 49% across c and 43% along c, a contrast of 7 points by the unrounded values.", "The absorption of a small sphere of it in water has no strong, clear peak between 0.5 and 5 eV, but rises to 39 μm² per μm³ by 5 eV. The sphere's plasmon needs ε₁ near −3.5 and a small ε₂.", "From 1.39 eV to 1.67 eV, ε₁ is negative for one polarisation and positive for another, and that is the widest of several such stretches. But to count as hyperbolic it has to be larger in size than ε₂ in both, and no such range is 0.05 eV wide. Within that stretch it comes nearest at 1.52 eV, where ε is −1.2 + 25i across c and 3.7 + 18i along c."]}, "run_times": {"this_property": ["r²SCAN single point with independent-particle optics (10 atoms, 350 k-points, 84 empty bands, k·p interpolation between the k-points): 30 min on 4 vCPUs (AMD EPYC)."]}}